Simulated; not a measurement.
{"formula": "AuScSnS3", "space_group": "Pnma", "property": "electronic permittivity and Born charges", "method": {"name": "HSE06 perturbation theory, with the ions held, on the structure from r²SCAN", "program": "dft", "known_error": "In our tests of HSE06 on 19 crystals without moments, the electronic permittivity was typically 2% from the measured one, and at worst 35% too low."}, "notes": ["The indices and the reflectance, at normal incidence, hold well below the gap and above the vibrations, and the polarisability is by Clausius and Mossotti's relation. A single permittivity is a mean over directions, and the single index and the reflectance follow from the mean electronic permittivity. The principal indices are listed lowest first, and the birefringence is their spread.", "Tensors have x along a and y in the plane of a and b, and a Born tensor is that of the atom at its site's listed position, with a row for each direction of the field. An element's sites are numbered in the structure's order.", "The structure's stability wasn't tested in HSE06.", "The values leave out spin–orbit coupling."], "caution": "Some of these results are doubtful; see the notes after them.", "structure": {"cell": {"a": 9.774, "b": 3.814, "c": 14.372}, "sites": [["Au", "4c", 0.1848, 0.25, 0.145], ["Sc", "4c", 0.1549, 0.25, 0.4577], ["Sn", "4c", 0.0329, 0.25, 0.7997], ["S", "4c", 0.0055, 0.25, 0.606], ["S", "4c", 0.1716, 0.25, 0.9852], ["S", "4c", 0.2785, 0.25, 0.2929]], "relaxed_in": "r²SCAN", "starting_structure": "a calculated one from the Open Quantum Materials Database"}, "values": {"electronic_permittivity": 10.1, "refractive_index": 3.17, "principal_refractive_indices": [3.085, 3.2, 3.232], "birefringence": 0.147, "reflectance_below_the_gap": 0.271, "electronic_polarisability_Å3_per_formula_unit": 24.0, "electronic_permittivity_tensor": [[10.4, 0, 0], [0, 9.52, 0], [0, 0, 10.2]], "born_charges_e": [{"site": "Au", "mean": 0.47, "tensor": [[0.32, 0, 0.61], [0, -0.18, 0], [0.13, 0, 1.28]]}, {"site": "Sc", "mean": 4.01, "tensor": [[4.27, 0, -0.95], [0, 4.3, 0], [-0.2, 0, 3.48]]}, {"site": "Sn", "mean": 3.78, "tensor": [[3.73, 0, 0.46], [0, 3.4, 0], [0.5, 0, 4.23]]}, {"site": "S1", "mean": -3.1, "tensor": [[-2.75, 0, 0.43], [0, -2.35, 0], [-0.04, 0, -4.18]]}, {"site": "S2", "mean": -2.35, "tensor": [[-1.92, 0, 0.09], [0, -2.23, 0], [0.1, 0, -2.91]]}, {"site": "S3", "mean": -2.82, "tensor": [[-3.65, 0, 0.1], [0, -2.92, 0], [0, 0, -1.89]]}]}, "ground_state": {"method": "r²SCAN", "program": "dft", "energy_above_hull_meV_per_atom": 31, "magnetic_order": "none"}, "notes_on_the_results": {"notes": ["Those differ slightly, which adds to the error of any difference between the runs, and can by itself fail a check.", "The field's first k-mesh was too coarse, so HSE06's response is from a finer one.", "Where the gap without exact exchange is narrow or closed, as it is here, HSE06's electronic permittivity can be far off.", "The remaining notes are on the crystal's structure and ground state.", "In r²SCAN, a gap as narrow as this crystal's is often half the real one, or less."]}, "run_times": {"this_property": ["HSE06 single point (24 atoms, 20 k-points): 52 s on 16 vCPUs (Intel Xeon).", "HSE06 DFPT permittivity and Born charges with their ground state (24 atoms, 20 k-points): 42 min on 32 vCPUs (Intel Xeon).", "r²SCAN DFPT permittivity and Born charges with their ground state (24 atoms, 20 k-points): 4.4 min on 16 vCPUs (Intel Xeon).", "r²SCAN DFPT permittivity and Born charges with their ground state (24 atoms, 48 k-points, further k-points of its own for the field's response): 4.2 min on 16 vCPUs (Intel Xeon).", "HSE06 DFPT permittivity and Born charges with their ground state (24 atoms, 72 k-points, further k-points of its own for the field's response): 15 min on 32 vCPUs (Intel Xeon).", "Together these used 33 vCPU-hours."]}}